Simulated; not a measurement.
{"formula": "Ba2ScSnSe5", "space_group": "Cmc2_1", "property": "Bader charges", "method": {"name": "r²SCAN+rVV10, with Bader's analysis of the density", "program": "our DFT code", "known_error": "In our tests on over 100 crystals, our DFT code's and VASP's mean charges of an element differed by 0.01 e in the median, and by about 0.3 e at most, in perchlorates, where our DFT code's match a calculation with all the electrons."}, "notes": ["Sites are numbered by element in the order of the structure's list, and are given only where an element's atoms differ by 0.05 e or more.", "A Bader charge is not an oxidation state: in a salt it's usually smaller, and in an alloy it also counts how the atoms share the space.", "Our own script averages the atoms' charges, and gives any maximum of the density on a bond between two like atoms of a non-metal or metalloid to those atoms.", "Electrons between the atoms, as in an electride, count as an atom's unless the density has a maximum there.", "The values leave out spin–orbit coupling."], "values": {"mean_charges_e": {"Ba": 1.45, "Sc": 1.81, "Sn": 1.0, "Se": -1.14}, "charges_of_unlike_sites_e": {"Se1": -0.87, "Se2": -1.29, "Se3": -1.22, "Se4": -1.31, "Se5": -1.03}, "mean_basin_volumes_Å3": {"Ba": 26.9, "Sc": 11.6, "Sn": 23.3, "Se": 34.4}}, "structure": {"cell": {"a": 4.282, "b": 18.288, "c": 13.31}, "sites": [["Ba", "4a", 0, 0.1148, 0], ["Ba", "4a", 0, 0.1402, 0.372], ["Sc", "4a", 0, 0.2111, 0.6608], ["Sn", "4a", 0, 0.4578, 0.2365], ["Se", "4a", 0, 0.0568, 0.6167], ["Se", "4a", 0, 0.2871, 0.0322], ["Se", "4a", 0, 0.3167, 0.3016], ["Se", "4a", 0, 0.3537, 0.6831], ["Se", "4a", 0, 0.4906, 0.9212]], "relaxed_in": "r²SCAN+rVV10", "starting_structure": "a calculated one from the Alexandria database"}, "ground_state": {"method": "r²SCAN+rVV10", "program": "our DFT code", "energy_above_hull_meV_per_atom": 73, "magnetic_order": "none"}, "run_times": {"this_property": ["Our DFT code, r²SCAN+rVV10 single point with Bader charges (18 atoms, 180 k-points): 70 s on 16 vCPUs (AMD EPYC)."]}}